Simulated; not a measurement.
{"formula": "ZrMnSi", "space_group": "P4/nmm", "property": "magnetocrystalline anisotropy and orbital moments", "method": {"name": "r²SCAN with spin–orbit coupling, in the projected form, by second variation, summed by tetrahedra", "program": "dft", "known_error": "On 20 ferromagnetic metals in our tests, given their measured structures and orders, it had the measured easy direction for 16 and the anisotropy constant within a factor of two for 10, but another order can reverse its sign. r²SCAN has no unique form for spins that can tilt. On 60 random magnets with small cells, in the DFT code but with smearing, older PAW data and coarser k-meshes, the spin–orbit part in its multicollinear form, which we trust less, differed from the projected form's by a median of 21%, and had the other sign for 6. In the projected form, second variation came within 10% of self-consistent runs for 56 of the 58 of those that had both."}, "notes": ["In the calculated order, spins are opposed in all of the Mn–Mn pairs at 2.67 Å and in none at 3.77 Å. The real crystal's pattern can be another.", "The anisotropy is for 0 K, and includes the dipolar energy. We haven't tested the orbital moments against measurements.", "The remaining notes are on the crystal's structure and ground state.", "r²SCAN can give a metal moments that are too large, or that the real one lacks, and can choose the wrong order.", "r²SCAN's large moments on Mn made several metals' volumes over 5% too large in our tests."], "caution": "The crystal's structure or ground state is in some doubt; see the notes after the results.", "structure": {"origin_choice": 2, "cell": {"a": 3.772, "c": 6.852}, "sites": [["Zr", "2c", 0.25, 0.25, 0.3472], ["Mn", "2a", 0.75, 0.25, 0], ["Si", "2c", 0.25, 0.25, 0.7597]], "relaxed_in": "r²SCAN", "starting_structure": "a calculated one from the Alexandria database"}, "values": {"anisotropy_constant_MJ_per_m3": 1.36, "anisotropy_energy_meV_per_magnetic_atom": 0.41, "easy_axis": "c", "direction_is_clear_of_the_k_point_error": true, "orbital_moments_μB": {"spins along c": {"Mn": 0.009}, "spins along a": {"Mn": 0.015}}}, "ground_state": {"method": "r²SCAN", "program": "dft", "energy_above_hull_meV_per_atom": 45, "magnetic_order": "antiferromagnetic"}, "notes_on_the_results": {"notes": ["Spin–orbit coupling is added to the collinear state by second variation. In r²SCAN the spin moments within atomic spheres are Mn ±3.13 μB.", "The easy axis is c. Spins at right angles to it, along a, cost 0.41 meV per magnetic atom more, so K = 1.36 MJ/m³, to within about 0.07 from the k-points and how they are summed.", "In meV per magnetic atom, the energy along a less that along c is made of +0.316 from spin–orbit coupling in second variation with smearing, +0.040 from removing the smearing and +0.057 from the dipolar fields between the atoms (without a sample's shape). Half the change in each element's spin–orbit energy is Zr +0.204, Mn +0.105, Si +0.005. That splits what two elements cause together equally between them, and would add up to the first part if second order were exact.", "Orbital moments are means over a site's atoms, projected on orthogonalised (Löwdin) atomic orbitals, in second variation, and positive where parallel to the atom's spin.", "The dipolar part is summed over the spin density of the run without spin–orbit coupling. It leaves out each atom's field on itself, taking an atom to be all the points that lie nearest to it. With touching spheres as the atoms, it would be +0.054 meV per magnetic atom, in place of +0.057.", "In its projected form, r²SCAN sees the spin density only along the direction that is being tested, so a tilt of the spins away from that direction has no exchange field.", "The finest k-mesh has 1,600 points. The directions' energies are summed on it by tetrahedra, which have no smearing but converge more slowly with the k-mesh. The density, the spin and orbital moments and the elements' shares have a Gaussian smearing of 0.1 eV. The PAW data and the cutoff, of 528 eV, are the defaults of the DFT code.", "The remaining notes are on the crystal's structure and ground state.", "The crystal lies 45 meV per atom above another structure of this formula, one from the Materials Project in space group Pnma."]}, "run_times": {"this_property": ["r²SCAN single point (12 atoms, 200 k-points, spin-polarised): 27 s on 4 vCPUs (Intel Xeon).", "NumPy and SciPy, dipolar sum over the spin density: 8 s on 4 vCPUs (Intel Xeon).", "r²SCAN single point with force-theorem magnetic anisotropy, continued from the converged state (12 atoms, 200 k-points, 1,600-point k-mesh for the non-self-consistent bands, spin-polarised): 4.2 min on 4 vCPUs (Intel Xeon).", "Together these used 19 vCPU-minutes."]}}